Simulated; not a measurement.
{"formula": "Ba3Sn2O7", "space_group": "I4/mmm", "property": "point defect", "of": {"defect": "Al on Sn's site"}, "method": {"name": "r²SCAN supercell at one k-point, searched from several starting structures in PBEsol, relaxed in VASP, given its energies by single points in our DFT code, corrected for its size, and set against HSE06's band edges", "program": "VASP 6.6.1 for the supercells' structures, with our DFT code for their energies, our DFT code for the band edges and the permittivity, and pydefect 0.10.1 for the correction", "known_error": "Twenty-four acceptors' levels were 0.26 eV from measured ones on average, and mostly too deep, and localised holes were up to 0.8 eV too deep; formation energies were 0.5 eV off for Schottky and Frenkel pairs, nearly all in halides, and a like calculation of neutral oxygen vacancies was 0.8 eV off. All those tests but the oxygen vacancies' had VASP's energies for the supercells, and not our DFT code's. The cells weren't relaxed again in our DFT code, which would usually change the energies only slightly. A capture's relaxation and emission peak are more sensitive to that."}, "notes": ["Charges from +1 to −1 were calculated, in a supercell of 108 atoms whose images lie 12.4 Å apart. There, at one mean-value k-point, away from Γ, VASP relaxed ten defect structures with PBEsol, and then, with r²SCAN, the best at each charge that the defect held. A relaxation stops, often at its first step in the second functional, once it is predicted to gain under 4 meV more in the first or 8 meV in the second, and that gain is counted. One that runs out of steps may have up to 50 meV left. The size correction (after Kumagai and Oba) uses a static permittivity of 14.0 to 18.8 by axis.", "Each charge's spin was chosen at a k-point that splits degenerate levels, and in PBEsol unless another came close there, so a higher one may be the true one. Only the nearest neighbours are listed, so longer bonds may be left out. HSE06 often makes so wide a gap too narrow, by a few tenths of an eV or, in the widest, by over 2 eV, so levels may lie further from one edge or both than is given, and one just inside the true gap may be missed. The edges' error also passes into the formation energies of charged states, and of those with a shallow or localised carrier.", "The remaining notes are on the crystal's structure and ground state.", "The gap in r²SCAN is typically 20 to 30% too narrow, by our tests."], "caution": "Some of these results are doubtful; see the notes after them.", "values": {"host_band_gap_eV": 3.54, "stable_charges": [0, -1], "further_charges_may_be_stable": true, "transition_levels": [{"charges": "0/-1", "above_valence_band_eV": 1.25, "below_conduction_band_eV": 2.29, "kind": "hole localised at the defect"}], "formation_energy_with_fermi_level_at_valence_band_top_eV": {"0": 1.8, "-1": 3.05}, "formation_energy_with_fermi_level_in_mid_gap_eV": 1.28, "growth_for_these_energies": {"favours_the_defect": "most", "chemical_potentials_from_elements_at_0_K_eV": {"Al": -7.02, "Sn": -4.2}, "in_equilibrium_with": ["O₂ gas at 1000 K and 1 bar", "solid Ba₂SnO₄ from the Materials Project", "solid BaAl₂O₄ from the Materials Project"]}, "unpaired_electrons": {"0": 1, "-1": 0}, "capture_of_a_carrier": {"charge_before": 0, "captures": "electron", "zero_phonon_line_eV": 2.28, "relaxation_energy_eV": 0.89, "mean_phonon_energy_meV": 50, "huang_rhys_factor": 17.7, "classical_barrier_to_nonradiative_capture_eV": 0.55, "emission_peak_if_radiative_eV": 1.4, "emission_width_at_300_K_eV": 0.57}}, "structure": {"cell": {"a": 4.148, "c": 21.564}, "sites": [["Ba", "2a", 0, 0, 0], ["Ba", "4e", 0, 0, 0.1853], ["Sn", "4e", 0, 0, 0.4038], ["O", "2b", 0, 0, 0.5], ["O", "4e", 0, 0, 0.3084], ["O", "8g", 0, 0.5, 0.0952]], "relaxed_in": "r²SCAN", "starting_structure": "a calculated one from the Open Quantum Materials Database"}, "ground_state": {"method": "r²SCAN", "program": "our DFT code", "energy_above_hull_meV_per_atom": 0, "magnetic_order": "none"}, "notes_on_the_results": {"notes": ["Aligned by the mean electrostatic potential, HSE06's valence-band top lies 0.83 eV below r²SCAN's, and its conduction-band bottom 0.12 eV above r²SCAN's, whose gap is 2.59 eV with the supercell's settings. These values leave out spin–orbit coupling, which hardly changes the ground state's gap. Unless it is said below, a deep level stays put while those edges move, so its depth changes by that edge's shift.", "The formation energies and levels are from single points in our DFT code with r²SCAN, at the same k-point, on the structures that VASP relaxed: the perfect cell's and the defect's at charges of +1, 0 and −1, and also as the trapped hole distorts it. The elements' energies are our DFT code's too, as the chemical potentials are. The structures, the spins, the orbitals that decide which states count and the relaxation that follows a capture are VASP's. So are r²SCAN's own gap and band edges above, and the energy by which the perfect crystal traps a carrier, which therefore compares only roughly with the energies here.", "At the level (0/−1) the hole is localised on a single O (one with 1 Al and 5 Ba neighbours). Its energy is taken from the orbital that it empties, in the distorted cell with that orbital filled, since r²SCAN would spread it out, and moves with the valence-band top from r²SCAN to HSE06.", "At a charge of −1, it has 6 O at 1.94 to 2.02 Å, where Sn had 6 O at 2.07 Å. At a charge of +1, with two unpaired electrons and 73% of the atoms' spin on six O, it has 6 O at 1.89 to 1.99 Å, where Sn had 6 O at 2.07 Å. At a charge of 0 the defect has the localised hole. 68% of its orbital is on one O, with 20% in all on two more O nearby. The first O's bond to Al, of 1.94 Å, hardly changes, and its 5 bonds to Ba, of 2.76 to 2.84 Å, lengthen by between 0.08 and 0.19 Å.", "At a charge of 0 the defect can capture an electron from the conduction-band bottom, which frees 2.28 eV. The atoms then move, by 2.8 amu^½ Å in mass-weighted distance, and give 0.89 eV to phonons, so the emission peaks at 1.40 eV. Of that relaxation, 0.31 eV is the correction for the cell's size, mostly for the ions' polarisation beyond it. The motion and its forces are only those within the cell. By the forces that set off that motion, the phonons' mean energy is 50 meV, and so the Huang–Rhys factor is 18. That makes the band 0.50 eV wide at half its height in the cold, and 0.57 eV at 300 K. The two states' parabolas cross 0.55 eV up, which is the classical barrier to capture without light. Any error in HSE06's gap passes into these energies. Stiff modes rule the phonons' mean energy, so the Huang–Rhys factor is a lower bound. In our tests in GaN, this method's emission peaks were 0.15 to 0.9 eV too low.", "At a charge of +1, but for the move of the valence-band top to HSE06's, holes are bound hardly more deeply than in the perfect crystal, if at all, and may lie on the host. So that charge isn't counted. By this method a hole also traps itself in the perfect crystal, by 0.39 eV, so no more than the rest of its depth binds it to the defect. Whether a charge more positive than 0 is stable isn't known, since that turns on an energy that this method can't give.", "These numbers aren't settled, and are only for information. With the Fermi level at the valence-band top, the formation energy came out at 0.96 eV at a charge of +1. Counted from the valence-band top, the runs put the level (+1/0) at 0.84 eV.", "O₂ is taken as no richer than at 1000 K and 1 bar, and all else is at 0 K. With the Fermi level less than 0.49 eV below the conduction-band bottom its energy is below zero, so it would form until it had pushed the Fermi level back."]}, "run_times": {"this_property": ["Our DFT code, r²SCAN single point, 6 runs: from 6 s (12 atoms, 64 k-points) to 4.4 min (108 atoms, 1 k-point, spin-polarised) on 4 vCPUs (Intel Xeon), summing to 13 min.", "Our DFT code, HSE06 single point with band energies (12 atoms, 64 k-points, bands at 1 k-point): 16 min on 16 vCPUs (Intel Xeon).", "Our DFT code, r²SCAN single point with band energies (12 atoms, 147 k-points, bands at 4 k-points): 6 s on 4 vCPUs (AMD EPYC).", "Our DFT code, r²SCAN DFPT Γ-point phonons, permittivity and Born charges with their ground state (12 atoms, 100 k-points, further k-points of its own for the field's response): 27 s on 16 vCPUs (AMD EPYC).", "pydefect, finite-size charge corrections, 19 runs: 1 to 4 s each on 4 vCPUs, summing to 42 s.", "Our DFT code, r²SCAN single point with band energies (12 atoms, 147 k-points, bands at 19 k-points): 10 s on 4 vCPUs (Intel Xeon).", "Its runs, timed or not, include those on the perfect crystal, and any on an element, but not those behind its hull of competing phases."]}}